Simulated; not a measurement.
{"formula": "Ba3PtSe2", "space_group": "Immm", "property": "refractive index and optical absorption", "method": {"name": "r²SCAN+rVV10 by independent particles, moved to HSE06's gap, without excitons, local fields, phonons or spin–orbit coupling", "program": "dft", "known_error": "In our tests on 54 crystals with direct gaps over 1.2 eV, it missed the refractive index measured below the gap by 3% on average, while Abbe numbers were about a quarter too high, and absorption near the edge was often only half the measured."}, "notes": ["The onsets share the error of HSE06's gap. In our tests on nine compounds of Pd, Pt or Ir without moments, none an oxide, fluoride or chloride, HSE06 missed the measured gap by 0.3 eV on average, either way.", "Coordinates of k are in the reciprocal axes of the conventional cell.", "The remaining notes are on the crystal's structure and ground state.", "The gap in r²SCAN+rVV10 is typically 20 to 30% too narrow, by our tests.", "With spin–orbit coupling a gap in r²SCAN+rVV10 is usually too narrow, so it needn't be nearer the real one than the gap without."], "caution": "Some of these results are doubtful; see the notes after them.", "structure": {"cell": {"a": 4.607, "b": 6.529, "c": 13.842}, "sites": [["Ba", "2a", 0, 0, 0], ["Ba", "4i", 0, 0, 0.3384], ["Pt", "2d", 0.5, 0, 0.5], ["Se", "4j", 0.5, 0, 0.1685]], "relaxed_in": "r²SCAN+rVV10", "starting_structure": "a calculated one from the Alexandria database"}, "values": {"refractive_index_at_long_wavelengths": 2.54, "electronic_permittivity": 6.44, "refractive_index_at_589_nm": 2.86, "refractive_index_at_589_nm_by_polarisation": {"along a": 2.81, "along b": 2.9, "along c": 2.86}, "birefringence_at_long_wavelengths": 0.034, "birefringence_at_589_nm": 0.09, "abbe_number": null, "onset_of_direct_absorption_at_1_per_μm_eV": 2.7, "onset_above_band_gap_eV": 0.06, "onset_of_direct_absorption_at_10_per_μm_eV": 2.86, "direct_absorption_at_589_nm_per_μm": 0, "efficiency_of_an_ideal_solar_cell_0.5_μm_thick_by_direct_absorption_percent": 8.7}, "ground_state": {"method": "r²SCAN+rVV10", "program": "dft", "energy_above_hull_meV_per_atom": 68, "magnetic_order": "none"}, "notes_on_the_results": {"notes": ["Every transition is moved up by 0.31 eV, which makes the least direct gap 2.67 eV, as in HSE06. The band gap in HSE06 is 2.64 eV, and without phonons nothing is absorbed between the two.", "The transition across r²SCAN+rVV10's least direct gap, at the zone-boundary point k = (0, 0.5, 0.5), is allowed: its Kane energy 2|p|²/m is 2.52 eV, as a mean over polarisations (0.00 along a, 2.4 along b and 5.1 along c). Another strong transition lies only 0.14 eV higher, and isn't counted.", "The polarisations' onsets lie close together: their spread, from where one reaches 1 per μm to where all do, is 0.05 eV.", "Up to 10 eV, the mean ε₂, smoothed, has peaks of 11 at 3.6 eV and 7.1 at 7.0 eV.", "The mean index rises by 0.4114 from 656 to 486 nm, for an Abbe number of 4.5, which doesn't count, since the crystal absorbs at or near those wavelengths.", "Sunlight (AM1.5G) offers 4.6 mA/cm² above the band gap of 2.64 eV, of which a film 500 nm thick on a mirror, with no reflection at its front, absorbs 4.1. With only the radiative loss of a perfect absorber with that gap, a film's efficiency would be 8.7%.", "Spin–orbit coupling, which is left out, narrows the least direct gap by 0.16 eV, and may move the onsets by as much."]}, "run_times": {"this_property": ["HSE06 single point with band energies (6 atoms, 48 k-points, bands at 6 k-points): 19 s on 16 vCPUs (AMD EPYC).", "r²SCAN+rVV10 single point with independent-particle optics, 2 runs (6 atoms, 72 k-points): 31 s (1 k-point for the optics, 33 empty bands) and 2.3 min (57 empty bands) on 4 vCPUs.", "Together these used 16 vCPU-minutes."]}}